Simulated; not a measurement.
{"material": "amorphous SiO₂/largely crystalline HfO₂ with an oxide layer of 50% Hg and 50% Sn", "family": "dipole layers between amorphous silica and largely crystalline hafnia", "design": {"dopant": "Hg", "codopant": "Sn", "share": 50}, "added_cations_1e14_per_cm2": {"Hg": 3.63, "Sn": 3.63}, "method": "Learned potentials made this structure. NEP89 quenched the two films, and PET-MAD relaxed them, and then, with every mass set to 25 u, melted the middle of the stack at 5000 K, held it at 3200 K for 4.5 ps, cooled it to 1400 K in 9 ps and then to 100 K, and relaxed it. r²SCAN at 500 eV (PAW, Γ point, dipole correction) then relaxed it for up to 12 steps, towards 0.12 eV/Å. Atoms tagged 0 stayed where the potentials put them, and those tagged 2 moved as one body. The undoped stacks' and crystalline oxides' values were calculated beforehand in the DFT code, with the same PAW files. A threshold shift is the vacuum step of a blank, which is the same stack with a layer of HfO₂, less this stack's.", "check_against_measurements": "This method missed its check: for six elements, differences between mean shifts were 0.32 V off, where 0.25 was allowed and predicting no change gives 0.44. That supports a large change's direction, and not its size. The other quantities are unchecked. No measured shift was compared for Hg. No measured shift was compared for Sn.", "limits": "There is no silicon channel, gate metal or fixed charge, and the layer was put at the interface by hand. The potentials have no explicit long-range electrostatics. PET-MAD's energies favour large dipoles more than r²SCAN's do, so it probably exaggerates differences between layers. The slab's free faces can set its gap. The melt's height is fixed by an assumed volume for each oxide, which the added thickness mostly repeats.", "note": "This is one small glass. Its step scatters from glass to glass by 0.6 to 1.2 V, depending on the layer, so only the mean of many is a prediction. A state's shares are as the DFT code divides it among the atoms, and another division would give other shares.", "zero_of_the_shifts": "The blank only adds HfO₂ to HfO₂, which should shift nothing, yet its vacuum step lies 0.26 ± 0.05 V from that of the stack with no layer, for an unknown cause. So the zero of these shifts is unsure by about that much, and those from the blank were mostly more negative than the measured ones.", "threshold_shift_of_all_cells_V": {"mean": -0.387, "standard_error": 0.074, "cells": 104, "mean_from_the_stack_with_no_layer": -0.126}, "left_out_of_the_mean_because": "the gap was under 0.2 eV", "r2SCAN": {"vacuum_step_hafnia_less_silica_eV": -1.642, "slab_gap_eV": 0.059, "highest_filled_state_shares": {"O": 0.95, "Si": 0.0, "Hf": 0.04, "Hg": 0.0, "Sn": 0.0}, "lowest_empty_state_shares": {"O": 0.95, "Si": 0.0, "Hf": 0.04, "Hg": 0.01, "Sn": 0.0}, "threshold_shift_V": 0.845, "largest_force_left_eV_per_angstrom": 0.106, "dopants": {"Hg": {"effective_coordination_number": 1.86, "oxygen_bond_angstrom": 2.174, "share_of_its_oxygens_on_Si": 0.44, "share_of_its_oxygens_on_Hf": 0.56}, "Sn": {"effective_coordination_number": 4.85, "oxygen_bond_angstrom": 2.021, "share_of_its_oxygens_on_Si": 0.39, "share_of_its_oxygens_on_Hf": 0.56}}, "Si_O_Si_bridges": 42, "oxygens_on_one_Si": 12, "O_O_bonds": 0}, "structure_from_the_learned_potentials": {"cell_angstrom": [10.5, 10.5, 29.0], "elements": "O Si O O Si O O O Si O O O Si Si O O Si O O Si Si Si O O O O O O O Si Si O O Si O Si Si O Si O O O O O O O Si O O Si O Si O Si O Si O O O Si O O O Si O O Si Si O O O O O O Hf O O Hf O Hf O Hf O O Hf O O O O O O Hf O O Hf Hf O O Hf O Hf O O O O O O Hf Hf Hf O Hf O Hf Hf O Hf O O O O Hf O O O Hf Hf O O Hf O O O Hf O O Hf O O O Hf O O O Hg O O O Hg O O Sn O Hg Hg O O Sn O O O Sn Sn O", "tags": "11101001111001111000000001101101110011010000100011111010011010010000101122212222121121212211212111112211211111222112112211221221122212111222122111111111111111111111", "positions_angstrom": [[0.859, 9.357, 11.824], [0.784, 0.487, 11.637], [5.918, 6.092, 9.01], [5.727, 4.44, 7.194], [4.88, 3.368, 14.892], [9.86, 3.636, 5.794], [4.069, 10.345, 7.533], [7.302, 7.856, 10.164], [3.264, 1.923, 11.166], [6.836, 3.812, 9.519], [7.66, 2.276, 16.816], [3.89, 1.062, 5.19], [5.192, 7.603, 5.978], [6.033, 1.051, 10.768], [0.736, 5.134, 10.022], [3.15, 5.93, 9.156], [1.558, 6.256, 9.192], [2.062, 2.992, 5.543], [9.553, 6.292, 5.952], [6.739, 4.906, 8.351], [4.602, 10.347, 5.987], [10.162, 10.208, 6.42], [0.714, 2.523, 7.73], [4.682, 3.587, 5.106], [3.867, 2.398, 7.449], [10.208, 1.071, 12.654], [2.311, 0.942, 12.07], [0.279, 1.008, 5.623], [8.995, 2.399, 9.076], [8.397, 8.564, 9.24], [3.622, 2.554, 5.829], [1.29, 7.694, 9.892], [1.103, 8.408, 14.736], [5.908, 8.37, 10.838], [6.201, 0.14, 6.155], [4.479, 6.776, 8.822], [0.158, 8.202, 10.946], [4.174, 3.861, 13.545], [4.22, 1.172, 8.475], [3.148, 1.306, 9.657], [7.399, 4.626, 5.218], [4.439, 8.884, 5.28], [8.222, 4.952, 7.665], [5.248, 6.187, 5.184], [5.68, 1.197, 9.171], [1.017, 6.368, 7.66], [5.783, 4.693, 5.601], [9.318, 7.638, 8.288], [3.761, 2.997, 16.003], [10.224, 5.184, 11.316], [4.602, 8.596, 17.922], [2.018, 7.043, 14.695], [0.51, 1.144, 10.158], [8.778, 4.847, 6.118], [6.121, 9.969, 11.13], [7.301, 9.563, 6.658], [8.658, 9.953, 5.879], [8.907, 4.281, 10.973], [5.984, 2.167, 14.684], [10.303, 7.266, 7.044], [4.811, 1.691, 11.619], [10.142, 0.188, 7.974], [4.367, 7.405, 7.348], [8.086, 3.085, 10.231], [7.586, 9.566, 8.26], [0.325, 8.695, 6.39], [10.347, 1.604, 8.741], [0.586, 2.57, 6.115], [10.004, 6.815, 11.571], [6.732, 8.081, 6.255], [9.479, 9.126, 10.289], [4.655, 8.065, 9.832], [8.785, 9.491, 21.88], [5.286, 6.768, 22.079], [1.787, 8.242, 23.465], [8.817, 0.19, 18.153], [3.528, 1.846, 23.888], [0.033, 0.406, 22.358], [5.279, 4.239, 21.882], [0.033, 5.655, 22.365], [8.747, 5.471, 18.155], [5.288, 8.242, 23.469], [5.815, 4.582, 15.435], [9.714, 7.482, 16.889], [7.034, 0.404, 22.366], [3.577, 5.587, 20.296], [7.032, 1.844, 23.894], [6.889, 3.231, 19.626], [0.036, 9.537, 23.832], [1.784, 6.768, 22.077], [0.806, 9.99, 17.6], [8.76, 4.386, 19.808], [1.782, 1.518, 22.073], [8.391, 5.538, 15.682], [8.78, 2.991, 23.47], [1.528, 9.532, 19.534], [3.49, 10.322, 20.076], [3.448, 7.418, 15.427], [7.303, 1.573, 18.63], [1.644, 1.966, 17.972], [1.78, 2.99, 23.466], [7.039, 9.538, 23.842], [10.021, 3.342, 16.094], [9.306, 2.658, 18.948], [3.535, 7.098, 23.888], [5.619, 0.584, 18.164], [10.351, 0.804, 15.542], [5.372, 4.662, 19.688], [10.303, 1.574, 17.536], [7.717, 7.026, 17.35], [0.032, 1.843, 23.89], [3.534, 5.655, 22.364], [8.785, 6.768, 22.078], [2.846, 3.489, 17.668], [1.792, 6.036, 19.456], [8.783, 1.521, 22.076], [10.238, 5.342, 16.624], [10.449, 8.216, 19.792], [3.538, 9.54, 23.84], [0.037, 7.096, 23.893], [4.247, 3.204, 18.943], [8.913, 9.399, 19.765], [5.291, 9.489, 21.884], [5.284, 1.517, 22.08], [7.127, 5.578, 20.355], [8.787, 8.242, 23.466], [7.033, 5.653, 22.367], [10.489, 5.452, 20.316], [8.279, 9.277, 15.45], [3.533, 0.404, 22.363], [7.023, 4.286, 23.843], [1.79, 9.489, 21.879], [1.233, 5.85, 15.465], [5.28, 2.992, 23.468], [7.076, 0.161, 20.255], [0.01, 0.253, 20.25], [5.304, 9.699, 19.489], [8.774, 4.241, 21.885], [7.038, 7.094, 23.894], [1.78, 4.239, 21.883], [7.646, 3.704, 15.461], [0.026, 4.286, 23.839], [3.529, 4.289, 23.84], [3.231, 5.527, 17.744], [3.775, 9.941, 16.445], [6.197, 7.441, 16.01], [7.388, 8.336, 18.842], [1.03, 4.691, 18.081], [6.032, 7.485, 14.034], [2.39, 6.364, 13.244], [2.753, 3.436, 11.271], [10.246, 2.367, 14.145], [1.672, 2.807, 14.171], [2.688, 0.994, 14.773], [7.169, 0.449, 15.111], [5.953, 5.892, 18.094], [8.435, 2.971, 13.836], [2.35, 4.367, 12.994], [5.607, 7.499, 12.139], [7.408, 1.866, 11.08], [0.353, 4.458, 12.616], [4.511, 6.795, 17.008], [10.258, 9.226, 15.991], [2.289, 7.806, 18.917]]}, "structure_after_r2SCAN": {"cell_angstrom": [10.5, 10.5, 29.0], "elements": "O Si O O Si O O O Si O O O Si Si O O Si O O Si Si Si O O O O O O O Si Si O O Si O Si Si O Si O O O O O O O Si O O Si O Si O Si O Si O O O Si O O O Si O O Si Si O O O O O O Hf O O Hf O Hf O Hf O O Hf O O O O O O Hf O O Hf Hf O O Hf O Hf O O O O O O Hf Hf Hf O Hf O Hf Hf O Hf O O O O Hf O O O Hf Hf O O Hf O O O Hf O O Hf O O O Hf O O O Hg O O O Hg O O Sn O Hg Hg O O Sn O O O Sn Sn O", "tags": "11101001111001111000000001101101110011010000100011111010011010010000101122212222121121212211212111112211211111222112112211221221122212111222122111111111111111111111", "positions_angstrom": [[0.839, 9.411, 11.837], [0.8, 0.542, 11.659], [5.919, 6.096, 9.004], [5.727, 4.44, 7.194], [5.037, 3.56, 14.944], [9.86, 3.636, 5.794], [4.069, 10.345, 7.533], [7.308, 7.851, 10.166], [3.303, 1.965, 11.165], [6.866, 3.847, 9.551], [7.804, 2.647, 16.9], [3.89, 1.062, 5.19], [5.192, 7.603, 5.978], [6.057, 1.064, 10.76], [0.756, 5.158, 10.032], [3.148, 5.941, 9.17], [1.562, 6.284, 9.188], [2.062, 2.992, 5.543], [9.553, 6.292, 5.952], [6.739, 4.906, 8.351], [4.602, 10.347, 5.987], [10.162, 10.208, 6.42], [0.714, 2.523, 7.73], [4.682, 3.587, 5.106], [3.867, 2.398, 7.449], [10.29, 1.168, 12.734], [2.335, 1.003, 12.082], [0.279, 1.008, 5.623], [9.002, 2.41, 9.085], [8.398, 8.564, 9.234], [3.622, 2.554, 5.829], [1.297, 7.724, 9.895], [1.323, 8.601, 14.79], [5.916, 8.385, 10.823], [6.201, 0.14, 6.155], [4.479, 6.776, 8.822], [0.166, 8.236, 10.946], [4.302, 3.95, 13.582], [4.22, 1.172, 8.475], [3.158, 1.337, 9.669], [7.399, 4.626, 5.218], [4.439, 8.884, 5.28], [8.222, 4.952, 7.665], [5.248, 6.187, 5.184], [5.683, 1.216, 9.172], [1.017, 6.368, 7.66], [5.783, 4.693, 5.601], [9.318, 7.638, 8.288], [3.939, 3.245, 16.096], [10.266, 5.209, 11.332], [4.757, 8.826, 18.016], [2.2, 7.2, 14.737], [0.508, 1.17, 10.178], [8.778, 4.847, 6.118], [6.143, 9.982, 11.117], [7.301, 9.563, 6.658], [8.658, 9.953, 5.879], [8.967, 4.267, 11.022], [6.156, 2.351, 14.833], [10.303, 7.266, 7.044], [4.838, 1.695, 11.634], [10.142, 0.188, 7.974], [4.367, 7.405, 7.348], [8.113, 3.105, 10.247], [7.586, 9.566, 8.26], [0.325, 8.695, 6.39], [10.347, 1.604, 8.741], [0.586, 2.57, 6.115], [10.04, 6.84, 11.594], [6.732, 8.081, 6.255], [9.473, 9.133, 10.289], [4.658, 8.063, 9.839], [9.064, 9.906, 21.955], [5.565, 7.183, 22.154], [2.066, 8.657, 23.54], [9.043, 0.595, 18.265], [3.807, 2.262, 23.963], [0.312, 0.821, 22.433], [5.558, 4.654, 21.957], [0.312, 6.07, 22.44], [9.001, 5.894, 18.243], [5.567, 8.656, 23.544], [5.956, 4.834, 15.401], [10.044, 7.749, 16.994], [7.313, 0.819, 22.441], [3.899, 6.03, 20.372], [7.311, 2.259, 23.969], [7.162, 3.626, 19.737], [0.315, 9.952, 23.907], [2.063, 7.183, 22.152], [1.023, 10.298, 17.675], [9.002, 4.79, 19.867], [2.062, 1.933, 22.148], [8.593, 5.83, 15.786], [9.059, 3.406, 23.544], [1.839, 9.955, 19.573], [3.771, 10.637, 20.103], [3.646, 7.559, 15.454], [7.526, 1.976, 18.721], [1.888, 2.221, 18.12], [2.059, 3.405, 23.541], [7.318, 9.953, 23.917], [10.248, 3.568, 16.172], [9.54, 3.054, 18.965], [3.814, 7.513, 23.963], [5.921, 0.85, 18.202], [10.489, 1.018, 15.611], [5.656, 5.05, 19.75], [10.547, 1.91, 17.581], [7.997, 7.451, 17.264], [0.311, 2.258, 23.965], [3.813, 6.07, 22.438], [9.064, 7.183, 22.153], [3.102, 3.733, 17.78], [2.095, 6.302, 19.537], [9.062, 1.936, 22.151], [10.445, 5.553, 16.73], [10.763, 8.717, 20.05], [3.817, 9.955, 23.915], [0.316, 7.51, 23.968], [4.527, 3.553, 19.048], [9.071, 9.794, 19.826], [5.57, 9.904, 21.958], [5.563, 1.932, 22.155], [7.388, 5.99, 20.422], [9.066, 8.657, 23.541], [7.312, 6.068, 22.442], [10.757, 5.895, 20.375], [8.469, 9.444, 15.874], [3.812, 0.819, 22.438], [7.302, 4.701, 23.918], [2.069, 9.904, 21.954], [1.418, 6.046, 15.561], [5.559, 3.407, 23.543], [7.349, 0.516, 20.325], [0.265, 0.608, 20.304], [5.577, 9.986, 19.513], [9.053, 4.656, 21.96], [7.317, 7.509, 23.969], [2.059, 4.654, 21.958], [7.799, 4.011, 15.486], [0.305, 4.701, 23.914], [3.808, 4.704, 23.915], [3.461, 5.812, 17.843], [4.022, 10.144, 16.406], [6.377, 7.765, 15.995], [7.642, 8.695, 18.882], [1.286, 4.934, 18.202], [6.11, 7.676, 14.021], [2.52, 6.472, 13.3], [2.849, 3.497, 11.301], [10.403, 2.54, 14.148], [1.829, 2.943, 14.208], [2.964, 1.13, 14.624], [7.286, 0.62, 15.445], [6.226, 6.204, 18.1], [8.619, 3.236, 13.914], [2.483, 4.478, 12.994], [5.614, 7.545, 12.156], [7.427, 1.882, 11.092], [0.466, 4.526, 12.635], [4.761, 7.038, 17.019], [10.537, 9.48, 16.066], [2.361, 8.12, 18.973]]}, "run_times": ["melt and quench of 2 cells with the learned potential PET-MAD, 64 runs (164 atoms): 2,399 to 5,592 s each on 4 vCPUs (AMD EPYC, Intel Xeon).", "r²SCAN relaxation, 123 runs (164 atoms): 128 to 1,615 s each on 16 vCPUs (AMD EPYC, Intel Xeon).", "HSE06 single point, 4 runs (164 atoms): 412 to 1,012 s each on 16 vCPUs (AMD EPYC, Intel Xeon)."]}